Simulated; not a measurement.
{"formula": "V6MnSi", "space_group": "Pm-3", "property": "orbital make-up of the electronic states", "method": {"name": "r²SCAN, with Löwdin's projections of the states", "program": "our DFT code", "known_error": "In our tests on 61 crystals, our DFT code and VASP agreed within 0.05 eV on a centre and 1 point on a share nine times in ten, but another choice of orbitals often changes a share by 10 to 60% of itself, and typically moves a centre by 0.1 eV, or by 0.3 for an early metal's d and 0.7 for a metal's p."}, "notes": ["Our DFT code projects the states on free atoms' orbitals, made orthogonal by Löwdin's method, and our own script averages over energy, so counts and shares are approximate.", "A shell's centre is the mean energy of the middle 80% of its filled states, over all its element's atoms, and its marks are the means around their 10% and 90% points. Its count includes its share of the bonds, so a formally empty shell has one too.", "Energies are from the Fermi level, and states are counted down to −12 eV, or −17 for V 3d and Si 3p. A shell may have gaps between its marks, so its centre is a mean and needn't be a level. Weight in a distant band can pull a mark far out, and the centre too.", "Densities of states are of both spins, and are converged to about 5%, except beside narrow peaks and in dips. Those at the Fermi level are averaged over about 0.1 eV, so beside a steep edge they take in its tail.", "The rest of the states lies in shells that aren't named, such as most elements' outer s, or in no orbital, as between the atoms. Most metals' empty p shells aren't projected on, so their neighbours' counts and shares take in part of that weight.", "The remaining notes are on the crystal's structure and ground state.", "r²SCAN can give a metal moments that are too large, or that the real one lacks, and can choose the wrong order."], "structure": {"cell": {"a": 4.681}, "sites": [["V", "6f", 0.247, 0, 0.5], ["Mn", "1a", 0, 0, 0], ["Si", "1b", 0.5, 0.5, 0.5]], "relaxed_in": "r²SCAN", "starting_structure": "a calculated one from the Alexandria database"}, "values": {"filled_shells": {"V 3d": {"electrons_per_atom": 4.0, "centre_eV": -1.75, "lower_mark_eV": -3.7, "upper_mark_eV": -0.5}, "Mn 3d": {"electrons_per_atom": 5.8, "centre_eV": -2.38, "lower_mark_eV": -3.5, "upper_mark_eV": -0.8}, "Si 3p": {"electrons_per_atom": 3.2, "centre_eV": -3.84, "lower_mark_eV": -5.5, "upper_mark_eV": -1.8}}, "states_at_the_fermi_level_per_eV_per_atom": 0.68, "mean_states_per_eV_per_atom_in_ranges_from_the_fermi_level": {"−1.5 to 0 eV": 1.19, "−0.3 to 0 eV": 0.56, "0 to 0.3 eV": 0.85, "0 to 1.5 eV": 0.9}, "shares_at_the_fermi_level_percent": {"V 3d": 73, "Mn 3d": 15, "Si 3p": 2, "the rest": 11}, "states_at_the_fermi_level_per_eV_per_atom_of_its_element": {"V 3d": 0.66, "Mn 3d": 0.82, "Si 3p": 0.086}}, "ground_state": {"method": "r²SCAN", "program": "our DFT code", "energy_above_hull_meV_per_atom": 30, "magnetic_order": "ferrimagnetic"}, "notes_on_the_results": {"notes": ["Within 1.5 eV of the Fermi level the density of states, per eV and atom and averaged over about 0.1 eV, is highest (1.61) at −1.20 eV. It stays above half of that from −2.48 to −0.38 eV, which reaches beyond those 1.5 eV. Within 1.5 eV of the Fermi level it is lowest (0.50) at −0.20 eV."]}, "run_times": {"this_property": ["Our DFT code, r²SCAN single point with density of states (8 atoms, 8×8×8 k-mesh, 14×14×14 k-mesh for the density of states, spin-polarised): 24 s on 16 vCPUs (AMD EPYC)."]}}